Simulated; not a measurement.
{"formula": "Ag2Ga5Al4", "space_group": "C2/m", "property": "orbital make-up of the electronic states", "method": {"name": "r²SCAN, with Löwdin's projections of the states", "program": "our DFT code", "known_error": "In our tests on 61 crystals, our DFT code and VASP agreed within 0.05 eV on a centre and 1 point on a share nine times in ten, but another choice of orbitals often changes a share by 10 to 60% of itself, and typically moves a centre by 0.1 eV, or by 0.3 for an early metal's d and 0.7 for a metal's p."}, "notes": ["Our DFT code projects the states on free atoms' orbitals, made orthogonal by Löwdin's method, and our own script averages over energy, so counts and shares are approximate.", "A shell's centre is the mean energy of the middle 80% of its filled states, over all its element's atoms, and its marks are the means around their 10% and 90% points. Its count includes its share of the bonds, so a formally empty shell has one too.", "Energies are from the Fermi level, and states are counted down to −12 eV, or −17 for Ga 4s, Ga 4p and Al 3p. A shell may have gaps between its marks, so its centre is a mean and needn't be a level. Weight in a distant band can pull a mark far out, and the centre too.", "Densities of states are of both spins, and are converged to about 5%, except beside narrow peaks and in dips. Those at the Fermi level are averaged over about 0.1 eV, so beside a steep edge they take in its tail.", "The rest of the states lies in shells that aren't named, such as most elements' outer s, or in no orbital, as between the atoms. Most metals' empty p shells aren't projected on, so their neighbours' counts and shares take in part of that weight."], "structure": {"cell": {"a": 17.342, "b": 2.905, "c": 7.684, "beta": 94.85}, "sites": [["Ag", "4i", 0.4386, 0, 0.3721], ["Ga", "2a", 0, 0, 0], ["Ga", "4i", 0.2139, 0, 0.2111], ["Ga", "4i", 0.3503, 0, 0.072], ["Al", "4i", 0.1845, 0, 0.5508], ["Al", "4i", 0.4161, 0, 0.7257]], "relaxed_in": "r²SCAN", "starting_structure": "a calculated one from the Alexandria database"}, "values": {"filled_shells": {"Ag 4d": {"electrons_per_atom": 9.7, "centre_eV": -5.56, "lower_mark_eV": -6.6, "upper_mark_eV": -4.3}, "Ga 4s": {"electrons_per_atom": 1.2, "centre_eV": -5.5, "lower_mark_eV": -10.1, "upper_mark_eV": -1.2}, "Ga 4p": {"electrons_per_atom": 1.9, "centre_eV": -4.18, "lower_mark_eV": -9.0, "upper_mark_eV": -0.7}, "Al 3p": {"electrons_per_atom": 2.0, "centre_eV": -4.37, "lower_mark_eV": -8.9, "upper_mark_eV": -0.8}}, "states_at_the_fermi_level_per_eV_per_atom": 0.33, "mean_states_per_eV_per_atom_in_ranges_from_the_fermi_level": {"−1.5 to 0 eV": 0.35, "−0.3 to 0 eV": 0.34, "0 to 0.3 eV": 0.34, "0 to 1.5 eV": 0.36}, "shares_at_the_fermi_level_percent": {"Ga 4p": 35, "Al 3p": 28, "Ga 4s": 13, "Ag 4d": 3, "the rest": 21}, "states_at_the_fermi_level_per_eV_per_atom_of_its_element": {"Ag 4d": 0.053, "Ga 4s": 0.094, "Ga 4p": 0.25, "Al 3p": 0.25}}, "ground_state": {"method": "r²SCAN", "program": "our DFT code", "energy_above_hull_meV_per_atom": 130, "magnetic_order": "none"}, "notes_on_the_results": {"notes": ["Within 1.5 eV of the Fermi level the density of states, per eV and atom and averaged over about 0.1 eV, is highest (0.42) at +1.35 eV. Within 1.5 eV of the Fermi level it is lowest (0.32) at +0.80 eV."]}, "run_times": {"this_property": ["Our DFT code, r²SCAN single point with density of states (11 atoms, 720 k-points, 4,761-point k-mesh for the density of states): 75 s on 16 vCPUs (AMD EPYC)."]}}